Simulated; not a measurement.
{"formula": "Mn2Sn3O8", "space_group": "C2/m", "property": "magnetic ordering temperature, exchange couplings and magnons", "method": {"name": "r²SCAN+U (U = 1.7 eV on Mn) fit to collinear orders' energies, with a classical Monte Carlo", "program": "The DFT code and UppASD 6.0.2", "known_error": "On oxides and fluorides with a U it was mostly too low, and came within a quarter of the measured ordering temperature for 7 of 9 in our first test but only 1 of 11 in a second, where it gave 0.1 to 2 times the measured one, and it was far too high for a ferromagnetic iodide."}, "notes": ["These values belong to the calculated collinear order, which may well not be the real one, and another order would have others.", "The couplings are from the energies of collinear orders, with the relaxed crystal held. 19 runs were made, in cells of up to 26 atoms. The k-meshes have 30 to 60 points.", "The model leaves out anisotropy, which can hold a collinear order against a small gain.", "The Curie–Weiss temperature is much rougher than an ordering temperature, and can have the wrong sign where couplings compete.", "A coupling's neighbours are the number of such pairs that an atom of its first site has, on average.", "With the same couplings, quantum spins S would have mean-field and Curie–Weiss temperatures (S + 1)/S times as large as these classical ones.", "With a U the couplings and magnons may still be too strong. Classical spins order too low, which can hide that in the temperature.", "The values leave out spin–orbit coupling.", "The remaining notes are on the crystal's structure and ground state.", "In our tests on oxides of divalent Mn or Ni, the gap in r²SCAN with a U was mostly too narrow, by up to 1.8 eV.", "r²SCAN+U can choose the wrong magnetic order, or give one to a crystal that really has none."], "caution": "Some of these results are doubtful; see the notes after them.", "values": {"neel_temperature_K": 4.3, "mean_field_temperature_K": 13, "curie_weiss_temperature_K": 1.5, "model_keeps_the_order": false, "magnon_bandwidth_meV": null, "mean_spins_with_what_they_induce_μB": {"Mn": 5.0}, "chief_couplings": [{"pair": "Mn–Mn", "distance_Å": 3.45, "neighbours": 2, "spins": "parallel", "J_meV": 1.42}, {"pair": "Mn–Mn", "distance_Å": 4.14, "neighbours": 1, "spins": "parallel", "J_meV": -0.58}, {"pair": "Mn–Mn", "distance_Å": 5.31, "neighbours": 2, "spins": "opposed", "J_meV": -0.25}, {"pair": "Mn–Mn", "distance_Å": 5.38, "neighbours": 2, "spins": "opposed", "J_meV": -0.01}, {"pair": "Mn–Mn", "distance_Å": 6.03, "neighbours": 4, "spins": "parallel", "J_meV": 0.08}, {"pair": "Mn–Mn", "distance_Å": 6.21, "neighbours": 2, "spins": "parallel", "J_meV": -0.29}, {"pair": "Mn–Mn", "distance_Å": 6.39, "neighbours": 1, "spins": "parallel", "J_meV": -0.18}, {"pair": "Mn–Mn", "distance_Å": 6.73, "neighbours": 1, "spins": "opposed", "J_meV": -0.85}, {"pair": "Mn–Mn", "distance_Å": 6.73, "neighbours": 1, "spins": "opposed", "J_meV": -0.03}, {"pair": "Mn–Mn", "distance_Å": 7.32, "neighbours": 4, "spins": "opposed", "J_meV": 0.0}]}, "structure": {"cell": {"a": 10.344, "b": 6.214, "c": 5.384, "beta": 102.25}, "sites": [["Mn", "4i", 0.2951, 0, 0.9089], ["Sn", "2a", 0, 0, 0], ["Sn", "4h", 0, 0.257, 0.5], ["O", "4i", 0.1016, 0, 0.3716], ["O", "4i", 0.3953, 0, 0.6162], ["O", "8j", 0.1187, 0.2252, 0.8676]], "relaxed_in": "r²SCAN+U (U = 1.7 eV on Mn)", "starting_structure": "a calculated one from the Alexandria database"}, "ground_state": {"method": "r²SCAN+U", "program": "dft", "energy_above_hull_meV_per_atom": 57, "magnetic_order": "antiferromagnetic"}, "notes_on_the_results": {"notes": ["They are fitted to E = −Σ J e·e over pairs of unit vectors, so a positive J favours parallel spins. There are 10 couplings, out to 7.3 Å, which take in those of longer bonds. The fit has no separate term for one bond within that reach. The fit misses the energies by 0.00 meV per spin, where those energies span 4.1 meV per spin.", "All of one atom's couplings add up to: Mn +3.23 meV. In such a sum each counts as positive where it favours this order. In the model, parallel spins lie 1.4 meV per spin above this order, with the structure held.", "Cooled in UppASD, the model ends in a spiral or canted state, 0.01 meV per spin below this order. That gain is 0.5% of the cooled state's energy. In that state the Mn–Mn pairs at 4.14 Å that are parallel in this order have a mean cosine of +0.30, and the Mn–Mn pairs at 6.73 Å that are opposed in this order have a mean cosine of −0.33.", "In a classical Monte Carlo (UppASD) the cooled state orders at 4.3 K, against 13 K in mean field. That state isn't the collinear order that was calculated, but is nearly level with it and has no net moment either, so its temperatures are taken for the crystal's."]}, "run_times": {"this_property": ["r²SCAN+U single point, 17 runs (26 atoms, spin-polarised): from 8 s (30 k-points) to 19 s (36 k-points) on 16 vCPUs, summing to 3.5 min.", "r²SCAN+U single point, 2 runs (13 atoms, 60 k-points, spin-polarised): 16 to 20 s each on 4 vCPUs (AMD EPYC).", "UppASD, classical Heisenberg Monte Carlo temperature scan with the model's ground state and spin waves (4 spins and 40 couplings per cell, supercells of some thousands of spins): 75 s on 16 vCPUs (AMD EPYC).", "Together these used 79 vCPU-minutes."]}}